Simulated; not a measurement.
{"formula": "Cr3MnB4", "space_group": "Pmm2", "property": "relaxed structure and formation energy", "method": {"name": "r²SCAN", "program": "dft", "known_error": "On magnetic metals in our tests, it missed measured formation enthalpies by 0.08 eV per atom and volumes by 2% on average. Its competing phases and elements may have used any of our builds. Put on one zero, their energies agreed within 0.13 meV per atom in nine of ten, but about one magnetic run in fifty ended in another state."}, "notes": ["A learned potential took the relaxation's first steps, and DFT finished it. No distortion of lower symmetry was looked for, except any that an order of spins or orbitals brings, so the crystal may be unstable against one.", "The hull is built from a list of measured and predicted phases of these elements, in the same method. Most of those were relaxed by a learned potential and then loosely by DFT, which in a few left the potential's cell as it was.", "In our tests the cohesive energies of 22 transition metals missed by 0.4 eV per atom on average, and a compound carries its elements' errors in proportion.", "The states at the Fermi level are averaged over about 0.1 eV.", "A label such as Cr1 counts that element's sites, in the structure's order.", "Our list of phases has no other structure of this formula, so none was compared.", "r²SCAN puts the magnetic metals Cr, Fe and Co too low in energy beside many of their compounds, so one that has been made can seem unstable, most of all where that element is among its competing phases. In our tests, the formation energies of CoSb, Co₂P, Zr₂Co, HfCo₂, FeGe, FeSi and Cr₃Si lay about 0.1 to 0.2 eV per atom above measured ones, but those of Pt's alloys with Cr or Fe (CrPt₃, FePt, FePt₃ and Fe₃Pt) lay about as far below.", "r²SCAN can give a metal moments that are too large, or that the real one lacks, and can choose the wrong order."], "structure": {"cell": {"a": 2.909, "b": 2.937, "c": 7.784}, "sites": [["Cr", "1a", 0, 0, 0], ["Cr", "1b", 0, 0.5, 0.4994], ["Cr", "1c", 0.5, 0, 0.2894], ["Mn", "1d", 0.5, 0.5, 0.7873], ["B", "1a", 0, 0, 0.7105], ["B", "1b", 0, 0.5, 0.208], ["B", "1c", 0.5, 0, 0.5784], ["B", "1d", 0.5, 0.5, 0.0772]], "relaxed_in": "r²SCAN", "before_relaxation": {"source": "a guess, made by putting other elements into another crystal's structure, and relaxing or resizing it with learned potentials", "space_group": "Pmm2", "cell": {"a": 2.903, "b": 2.953, "c": 7.773}, "sites": [["Cr", "1a", 0, 0, 0], ["Cr", "1b", 0, 0.5, 0.4976], ["Cr", "1c", 0.5, 0, 0.2878], ["Mn", "1d", 0.5, 0.5, 0.7869], ["B", "1a", 0, 0, 0.7104], ["B", "1b", 0, 0.5, 0.2075], ["B", "1c", 0.5, 0, 0.5765], ["B", "1d", 0.5, 0.5, 0.076]]}}, "values": {"formation_energy_eV_per_atom": -0.421, "energy_above_hull_meV_per_atom": 14, "cohesive_energy_eV_per_atom": 5.23, "band_gap_eV": 0.0, "states_at_fermi_level_per_eV_per_atom": 0.48, "unenhanced_sommerfeld_coefficient_mJ_per_K2_per_mol_of_atoms": 1.13, "density_g_per_cm3": 6.35, "volume_Å3_per_atom": 8.31, "magnetic_order": "antiferromagnetic", "kind_of_order_is_decided_in_this_method": true, "net_moment_μB_per_formula_unit": 0.0, "dimensions_of_bonding": 3, "is_polar": true, "nearest_neighbours_Å": {"B–B": 1.78, "Cr–B": 2.15, "Mn–B": 2.15}, "neighbours": {"Cr1": "7 B (4 at 2.15, 2 at 2.19 and 1 at 2.25 Å), 4 Mn at 2.65 Å and 6 Cr (2 at 2.68, 2 at 2.91 and 2 at 2.94 Å)", "Cr2": "7 B (4 at 2.16, 2 at 2.20 and 1 at 2.27 Å), 8 Cr (4 at 2.63, 2 at 2.91 and 2 at 2.94 Å) and 2 Mn at 2.67 Å", "Cr3": "7 B (4 at 2.16, 2 at 2.21 and 1 at 2.25 Å) and 10 Cr at 2.63 to 2.94 Å", "Mn": "7 B (4 at 2.15, 2 at 2.19 and 1 at 2.26 Å), 6 Cr (4 at 2.65 and 2 at 2.67 Å) and 4 Mn (2 at 2.91 and 2 at 2.94 Å)", "B1": "2 B at 1.78 Å (110° apart), 4 Mn at 2.15 Å and 3 Cr (2 at 2.20 and 1 at 2.25 Å)", "B2": "2 B at 1.78 Å (110° apart) and 7 Cr (4 at 2.16, 2 at 2.19 and 1 at 2.27 Å)", "B3": "2 B at 1.78 Å (110° apart), 5 Cr (4 at 2.16 and 1 at 2.25 Å) and 2 Mn at 2.19 Å", "B4": "2 B at 1.78 Å (110° apart), 6 Cr (4 at 2.15 and 2 at 2.21 Å) and 1 Mn at 2.26 Å"}, "lowest_mixture_of_other_formulas": [{"formula": "CrB", "space_group": "I4_1/amd", "share_of_atoms": 0.75, "formation_energy_eV_per_atom": -0.424, "structure_is_from": "the Materials Project"}, {"formula": "MnB", "space_group": "Pnma", "share_of_atoms": 0.25, "formation_energy_eV_per_atom": -0.468, "structure_is_from": "the Materials Project"}], "energy_above_that_mixture_meV_per_atom": 14}, "notes_on_the_results": {"notes": ["The formation energy is relative to antiferromagnetic bcc Cr, antiferromagnetic δ-Mn (lower in r²SCAN than its usual form) and α-rhombohedral B.", "The relaxed crystal is itself among the listed phases, one built by analogy with a form of W₃MnB₄."]}, "run_times": {"relaxation_and_ground_state": ["The learned potential PET-OMat, first guess at the structure, which DFT may not use (8 atoms): 9 s on 4 vCPUs (AMD EPYC).", "r²SCAN single point, 17 runs (8 atoms): from 12 s (704 k-points, light settings) to 50 s (616 k-points, spin-polarised, light settings) on 4 vCPUs (AMD EPYC), summing to 7.1 min.", "r²SCAN single point, 10 runs (spin-polarised): from 17 s (16 atoms, 352 k-points, light settings) to 31 s (16 atoms, 384 k-points, light settings) on 16 vCPUs (AMD EPYC), summing to 3.5 min.", "r²SCAN relaxation, 7 runs (spin-polarised): from 13 s (8 atoms, 616 k-points, 6 steps) to 73 s (16 atoms, 280 k-points, 4 steps) on 16 vCPUs (AMD EPYC), summing to 4.2 min.", "r²SCAN single point, 2 runs (8 atoms, spin-polarised, light settings): 3.4 min (600 k-points) and 4.1 min (616 k-points) on 4 vCPUs (AMD EPYC).", "r²SCAN single point with band energies (16 atoms, 700 k-points, bands at 424 k-points, spin-polarised): 80 s on 16 vCPUs (AMD EPYC).", "Together these used 3.4 vCPU-hours."]}}